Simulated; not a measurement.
{"formula": "MgInGaTe4", "space_group": "I-4", "property": "surface energy and band edges", "of": {"face": "(0 0 1)", "terminations": ["half a plane of In, with 2 Te at 1.45 Å beneath it as cut", "half a plane of In, with 2 Te at 1.45 Å beneath it as cut"]}, "method": {"name": "r²SCAN+rVV10 on a slab, with HSE06 for the band edges that are marked so", "program": "dft", "known_error": "In our tests on ten faces, ionisation energies were on average 0.4 eV off in HSE06 and 0.8 in r²SCAN, and up to 1.1 and 1.7 too low (MgO), and seven faces' affinities 0.3 and 0.4 eV off on average, and up to 0.9 and 1.2; the surface energy is untested."}, "notes": ["The band edges are the crystal's own, and leave out the face's states in the gap, which either side may hold.", "The cut leaves half of one plane on each side, and a face that ends in a whole plane can have very different values.", "The cut breaks 5.2 In–Te (2.81 Å) bonds per nm², for the two new faces together.", "The slab's two sides end in the same planes, but their atoms may lie differently, so its energy and stress are their means, and any pair of numbers has one for each.", "The slab is bare and stoichiometric. A learned potential (PET-OMat) chose its cut and starting positions, from which r²SCAN+rVV10 relaxed it, with its middle held. A reconstruction may have been missed.", "The remaining notes are on the crystal's structure and ground state.", "The gap in r²SCAN+rVV10 is typically 20 to 30% too narrow, by our tests.", "With spin–orbit coupling a gap in r²SCAN+rVV10 is usually too narrow, so it needn't be nearer the real one than the gap without."], "caution": "Some of these results are doubtful; see the notes after them.", "values": {"mean_surface_energy_J_per_m2": 0.6, "ionisation_energy_eV": [5.26, 5.26], "electron_affinity_eV": [3.54, 3.54], "ionisation_energy_hse06_eV": [5.42, 5.42], "electron_affinity_hse06_eV": [3.28, 3.28], "filled_surface_states_above_valence_top_eV": 0.18, "empty_surface_states_below_conduction_bottom_eV": 0.55, "mean_tensile_surface_stress_averaged_over_directions_N_per_m": 0.7, "outer_atoms_move_out_from_slab_middle_A": [{"In": 0.59}, {"In": 0.59}]}, "structure": {"cell": {"a": 6.189, "c": 12.177}, "sites": [["Mg", "2a", 0, 0, 0], ["In", "2c", 0, 0.5, 0.25], ["Ga", "2b", 0, 0, 0.5], ["Te", "8g", 0.2128, 0.2621, 0.6313]], "relaxed_in": "r²SCAN+rVV10", "starting_structure": "a calculated one, made by putting other elements into a structure from the Materials Project or the Crystallography Open Database and relaxing it with the learned potential PET-OMat", "slab": {"atoms": 56, "thickness_A": 24.4, "surface_cell": {"a": 8.75, "b": 8.75, "gamma": 90.0}}}, "ground_state": {"method": "r²SCAN+rVV10", "program": "dft", "energy_above_hull_meV_per_atom": 0, "magnetic_order": "none"}, "notes_on_the_results": {"notes": ["Relaxing forms new Te–Te bonds of 2.78 Å.", "The values leave out spin–orbit coupling, which takes the crystal's gap from 1.73 to 1.48 eV, and can move both band edges.", "Another cut of this face, which the learned potential puts about as low or lower, wasn't calculated to the end or failed a check."]}, "run_times": {"this_property": ["The learned potential PET-OMat, first guess at the structure, which DFT may not use (7 atoms): 11 s on 4 vCPUs (AMD EPYC).", "The learned potential PET-OMat, screening and relaxations of candidate slabs, 4 runs (at most 128 atoms): from 77 s (1 face) to 5.6 min (14 faces) on 16 vCPUs (AMD EPYC), summing to 10 min.", "r²SCAN+rVV10 single point, 27 runs: from 15 s (42 atoms, 4 k-points, cell with vacuum) to 3.5 min (42 atoms, 64 k-points, cell with vacuum) on 16 vCPUs (AMD EPYC), summing to 30 min.", "r²SCAN+rVV10 single point, 7 runs: from 7 s (7 atoms, 4×4×4 k-mesh) to 32 s (14 atoms, 40 k-points) on 4 vCPUs, summing to 1.8 min.", "r²SCAN+rVV10 relaxation in a fixed cell, 4 runs (cell with vacuum): from 47 s (42 atoms, 4 k-points, 7 steps) to 2.5 min (56 atoms, 9 k-points, 7 steps) on 16 vCPUs (AMD EPYC), summing to 5.7 min.", "r²SCAN+rVV10 single point with band energies, 2 runs (cell with vacuum): 2.0 min (56 atoms, 16 k-points, bands at 20 k-points) and 4.7 min (84 atoms, 6 k-points, bands at 14 k-points) on 16 vCPUs (AMD EPYC).", "r²SCAN+rVV10 single point with band energies, 2 runs (7 atoms, bands at 1 k-point): 10 s (4×4×4 k-mesh) and 11 s (32 k-points) on 4 vCPUs.", "HSE06 single point with band energies (7 atoms, 4×4×4 k-mesh, bands at 2 k-points): 24 s on 16 vCPUs (AMD EPYC).", "HSE06 single point, 2 runs (cell with vacuum): 2.0 min (56 atoms, 2 k-points) and 2.0 min (42 atoms, 4 k-points) on 16 vCPUs (AMD EPYC).", "Together these used 16 vCPU-hours.", "These runs were for 8 cuts of its faces together."]}}